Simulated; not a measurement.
{"formula": "Au2InGaSe4", "space_group": "I-4", "property": "plasma frequency and Fermi velocity", "method": {"name": "r²SCAN+rVV10", "program": "The DFT code and BoltzTraP2 26.3.1", "known_error": "In our tests on 28 metals, its plasma frequencies missed the measured ones by 13% in the median and were mostly too high, most of all in the magnets Fe and FeSn, at 1.7 and 2.6 times the measured."}, "caution": "Some of these results are doubtful; see the notes after them.", "values": {"plasma_frequency_eV": null, "rms_fermi_velocity_1e5_m_per_s": null, "resistivity_times_mean_free_path_1e-16_ohm_m2": null}, "structure": {"cell": {"a": 5.954, "c": 11.577}, "sites": [["Au", "2a", 0, 0, 0], ["Au", "2c", 0, 0.5, 0.25], ["In", "2b", 0, 0, 0.5], ["Ga", "2d", 0, 0.5, 0.75], ["Se", "8g", 0.2359, 0.2607, 0.8687]], "relaxed_in": "r²SCAN+rVV10", "starting_structure": "a calculated one from the Alexandria database"}, "ground_state": {"method": "r²SCAN+rVV10", "program": "dft", "energy_above_hull_meV_per_atom": 114, "magnetic_order": "none"}, "notes_on_the_results": {"notes": ["The sums over the Fermi surface are at 300 K, without spin–orbit coupling. The plasma frequency is Drude's, unscreened. All electrons are taken to have one mean free path λ, which isn't calculated. Correlations that make electrons heavier are left out. The figures below failed a check, so they are only a guide, and aren't given as values.", "The plasma frequency is 0.21 eV in the ab plane and 0.28 along c, with a root mean square of 0.23. The root-mean-square velocity is 3.15 × 10⁵ m/s. On their own k-mesh, these sums have 0.005 states per eV and atom at the Fermi level.", "The resistivity times λ is 4300 × 10⁻¹⁶ Ω m² in the ab plane and 2400 along c, with a harmonic mean of 3400. A product of over 999 isn't given as a value, since it is only rough, and the k-mesh's noise can make it far too low.", "With under 0.02 states per eV and atom at the Fermi level the sums are unsure, since the k-meshes may miss or misjudge such small pockets of carriers. The valence and conduction bands overlap by next to nothing, if at all, so the number of carriers depends strongly on the temperature.", "A check of the slopes at some points suggests that the interpolation makes the plasma frequency about 4% too low.", "The remaining notes are on the crystal's structure and ground state.", "The ground state's bands, in r²SCAN+rVV10, touch or overlap only slightly, and that functional can close a real gap."]}, "run_times": {"this_property": ["r²SCAN+rVV10 single point with band energies (8 atoms, 128 k-points, bands at 67 k-points): 29 s on 4 vCPUs (AMD EPYC).", "r²SCAN+rVV10 single point with band energies, 15 runs (8 atoms, 128 k-points): from 12 s (bands at 150 k-points) to 66 s (bands at 1,694 k-points) on 16 vCPUs (AMD EPYC), summing to 10 min.", "BoltzTraP2, band interpolation and Boltzmann transport, 5 runs (8 atoms, 3 bands): from 2 s (67 irreducible k-points) to 37 s (2,795 irreducible k-points) on 4 vCPUs (Intel Xeon), summing to 50 s.", "BoltzTraP2, band interpolation and Boltzmann transport (8 atoms, 3 bands, 8,466 irreducible k-points): 6.5 min on 32 vCPUs (AMD EPYC).", "Together these used 6.3 vCPU-hours."]}}